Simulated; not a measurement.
{"formula": "LaAuSnTe3", "space_group": "P2_1/m", "property": "relaxed structure and formation energy", "method": {"name": "r²SCAN+rVV10", "program": "our DFT code"}, "notes": ["The values with spin–orbit coupling rest on a further run, with no atom moved. All the others leave it out. In our tests on six compounds, our DFT code and VASP differed by 0.01 eV per atom on average in the coupling's effect on the formation energy.", "The hull is built from a list of measured and predicted phases of these elements, in the same method. Most of those were relaxed by a learned potential and then loosely by DFT, which in a few left the potential's cell as it was.", "In our tests the cohesive energies of 22 transition metals missed by 0.4 eV per atom on average, and a compound carries its elements' errors in proportion.", "A label such as Te1 counts that element's sites, in the structure's order.", "The formation energy is relative to double hcp La, fcc Au, grey Sn and trigonal Te.", "Our list of phases has no other structure of this formula, so none was compared.", "Without spin–orbit coupling, a narrow gap in r²SCAN+rVV10 of a compound of Sb, Te, Hg or Tl can be too wide as well as too narrow."], "caution": "Some of these results are doubtful; see the notes after them.", "structure": {"cell": {"a": 8.996, "b": 4.339, "c": 9.741, "beta": 100.43}, "sites": [["La", "2e", 0.1671, 0.25, 0.2524], ["Au", "2e", 0.0772, 0.25, 0.5771], ["Sn", "2e", 0.6574, 0.25, 0.1518], ["Te", "2e", 0.0938, 0.25, 0.87], ["Te", "2e", 0.5923, 0.25, 0.8351], ["Te", "2e", 0.7438, 0.25, 0.491]], "relaxed_in": "r²SCAN+rVV10", "before_relaxation": {"source": "a calculated one from the Alexandria database", "space_group": "P2_1/m", "cell": {"a": 9.061, "b": 4.364, "c": 9.9, "beta": 98.7}, "sites": [["La", "2e", 0.161, 0.25, 0.2549], ["Au", "2e", 0.0768, 0.25, 0.5814], ["Sn", "2e", 0.6548, 0.25, 0.1548], ["Te", "2e", 0.0935, 0.25, 0.8698], ["Te", "2e", 0.6031, 0.25, 0.8425], ["Te", "2e", 0.7465, 0.25, 0.4952]]}}, "values": {"formation_energy_eV_per_atom": -0.833, "energy_above_hull_meV_per_atom": 86, "cohesive_energy_eV_per_atom": 4.0, "band_gap_eV": 0.56, "gap_is_direct": false, "least_direct_gap_eV": 0.9, "density_g_per_cm3": 7.44, "volume_Å3_per_atom": 31.16, "magnetic_order": "none", "formation_energy_with_spin_orbit_eV_per_atom": -0.822, "band_gap_with_spin_orbit_eV": 0.53, "least_direct_gap_with_spin_orbit_eV": 0.85, "dimensions_of_bonding": 3, "is_polar": false, "nearest_neighbours_Å": {"Au–Te": 2.83, "Sn–Te": 3.03, "La–Te": 3.26}, "neighbours": {"La": "7 Te at 3.26 to 3.66 Å and 3 Au (1 at 3.40 and 2 at 3.69 Å)", "Au": "4 Te (1 at 2.83, 2 at 2.85 and 1 at 2.96 Å), 2 Au at 2.85 Å and 3 La (1 at 3.40 and 2 at 3.69 Å)", "Sn": "6 Te at 3.03 to 3.25 Å [SnTe₆ octahedron, angles 87 to 93°]", "Te1": "1 Au at 2.83 Å, 2 Sn at 3.15 Å and 3 La (2 at 3.26 and 1 at 3.66 Å)", "Te2": "3 Sn (1 at 3.03 and 2 at 3.14 Å) and 2 La at 3.28 Å", "Te3": "3 Au (2 at 2.85 and 1 at 2.96 Å), 1 Sn at 3.25 Å and 2 La at 3.30 Å"}, "shortest_distances_of_other_pairs_Å": {"Au–Sn": 3.89}, "lowest_mixture_of_other_formulas": [{"formula": "LaTe2", "space_group": "P4bm", "share_of_atoms": 0.5, "formation_energy_eV_per_atom": -1.642, "structure_is_from": "the Materials Project"}, {"formula": "AuSnTe", "space_group": "P2_13", "share_of_atoms": 0.5, "formation_energy_eV_per_atom": -0.196, "structure_is_by_analogy": true}], "energy_above_that_mixture_meV_per_atom": 86}, "notes_on_the_results": {"notes": ["DFT reaches this structure both by itself and after a learned potential has taken the relaxation's first steps. No distortion of lower symmetry was looked for, except any that an order of spins or orbitals brings, so the crystal may be unstable against one.", "With a gap as narrow as this crystal's, r²SCAN+rVV10 can put the wrong valley lowest, as it does in Ge.", "Through its 7 Te, La shares faces with 2 La, edges with 2 La, 3 Au and 4 Sn, and corners with 3 Au and 6 Sn. Through its 4 Te, Au shares edges with 3 La, 2 Au and 2 Sn, and corners with 3 La, 2 Au (Au–Te–Au 99°) and 1 Sn. Through its 6 Te, Sn shares edges with 4 La, 2 Au and 4 Sn, and corners with 6 La and 1 Au.", "No moments survive from a start with parallel spins.", "The band gap is indirect, from the zone-boundary point k = (0.5, 0, −0.5) to Γ. The least direct gap lies at Γ. Here k is in the reciprocal axes of the conventional cell."], "on_the_method": {"known_error": "On compounds with a large volume per atom in our tests, it missed measured formation enthalpies by 0.06 eV per atom and volumes by 1.7% on average. Its competing phases and elements may have used any of our builds. Put on one zero, their energies agreed within 0.13 meV per atom in nine of ten, but about one magnetic run in fifty ended in another state."}}, "run_times": {"relaxation_and_ground_state": ["The learned potential PET-MAD, first guess at the structure, which DFT may not use (12 atoms): 15 s on 4 vCPUs (AMD EPYC).", "Our DFT code, r²SCAN+rVV10 single point, 3 runs (12 atoms): from 15 s (36 k-points) to 22 s (30 k-points, spin-polarised) on 4 vCPUs (AMD EPYC), summing to 57 s.", "Our DFT code, r²SCAN+rVV10 single point, 3 runs (12 atoms): from 11 s to 12 s (both of those: 128 k-points) on 16 vCPUs (AMD EPYC), summing to 34 s.", "Our DFT code, r²SCAN+rVV10 relaxation, 2 runs (12 atoms): 12 s (24 k-points, 7 steps) and 33 s (100 k-points, 10 steps) on 16 vCPUs (AMD EPYC).", "Our DFT code, r²SCAN+rVV10 single point with band energies, 2 runs (12 atoms, 72 k-points): 13 s (bands at 22 k-points) and 25 s (bands at 125 k-points) on 16 vCPUs (AMD EPYC).", "Our DFT code, r²SCAN+rVV10+SOC single point with band energies (12 atoms, 36 k-points, bands at 13 k-points): 22 s on 16 vCPUs (AMD EPYC).", "Together these used 42 vCPU-minutes."]}}